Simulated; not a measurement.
{"formula": "Ag6Se2S", "space_group": "C2/c", "property": "Bader charges", "method": {"name": "r²SCAN, with Bader's analysis of the density", "program": "our DFT code", "known_error": "In our tests on over 100 crystals, our DFT code's and VASP's mean charges of an element differed by 0.01 e in the median, and by about 0.3 e at most, in perchlorates, where our DFT code's match a calculation with all the electrons."}, "notes": ["Sites are numbered by element in the order of the structure's list, and are given only where an element's atoms differ by 0.05 e or more.", "A Bader charge is not an oxidation state: in a salt it's usually smaller, and in an alloy it also counts how the atoms share the space.", "Our own script averages the atoms' charges, and gives any maximum of the density on a bond between two like atoms of a non-metal or metalloid to those atoms.", "The remaining notes are on the crystal's structure and ground state.", "r²SCAN puts Cu's and Ag's filled d levels too high, so such a compound's gap is typically 0.6 to 1.1 eV too narrow, and can close."], "values": {"mean_charges_e": {"Ag": 0.28, "Se": -0.49, "S": -0.67}, "charges_of_unlike_sites_e": {"Ag1": 0.22, "Ag2": 0.3, "Ag3": 0.31}, "mean_basin_volumes_Å3": {"Ag": 22.6, "Se": 29.2, "S": 21.3}}, "structure": {"cell": {"a": 10.686, "b": 13.658, "c": 6.041, "beta": 101.99}, "sites": [["Ag", "8f", 0.1245, 0.0069, 0.4009], ["Ag", "8f", 0.1502, 0.3715, 0.5682], ["Ag", "8f", 0.1591, 0.3675, 0.0597], ["Se", "8f", 0.148, 0.1527, 0.1316], ["S", "4e", 0, 0.4352, 0.25]], "relaxed_in": "r²SCAN", "starting_structure": "a calculated one from the Alexandria database"}, "ground_state": {"method": "r²SCAN", "program": "our DFT code", "energy_above_hull_meV_per_atom": 50, "magnetic_order": "none"}, "run_times": {"this_property": ["Our DFT code, r²SCAN single point with Bader charges (18 atoms, 96 k-points): 22 s on 16 vCPUs (AMD EPYC)."]}}